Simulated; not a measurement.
{"formula": "YAl2Si2", "space_group": "P-3m1", "property": "Bader charges", "method": {"name": "r²SCAN, with Bader's analysis of the density", "program": "our DFT code", "known_error": "In our tests on over 100 crystals, our DFT code's and VASP's mean charges of an element differed by 0.01 e in the median, and by about 0.3 e at most, in perchlorates, where our DFT code's match a calculation with all the electrons."}, "notes": ["A Bader charge is not an oxidation state: in a salt it's usually smaller, and in an alloy it also counts how the atoms share the space.", "Our own script averages the atoms' charges, and gives any maximum of the density on a bond between two like atoms of a non-metal or metalloid to those atoms.", "Electrons between the atoms, as in an electride, count as an atom's unless the density has a maximum there."], "values": {"mean_charges_e": {"Y": 1.63, "Al": 1.81, "Si": -2.63}, "mean_basin_volumes_Å3": {"Y": 16.2, "Al": 8.3, "Si": 33.6}}, "structure": {"cell": {"a": 4.178, "c": 6.619}, "sites": [["Y", "1a", 0, 0, 0], ["Al", "2d", "1/3", "2/3", 0.3578], ["Si", "2d", "1/3", "2/3", 0.7385]], "relaxed_in": "r²SCAN", "starting_structure": "a measured one from the Crystallography Open Database"}, "ground_state": {"method": "r²SCAN", "program": "our DFT code", "energy_above_hull_meV_per_atom": 0, "magnetic_order": "none"}, "run_times": {"this_property": ["Our DFT code, r²SCAN single point with Bader charges (5 atoms, 1,125 k-points): 9 s on 4 vCPUs (Intel Xeon)."]}}